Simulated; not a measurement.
{"material": "amorphous Si₀.₆Zr₀.₄O₁.₄₅N₀.₃₆ on GaN", "family": "amorphous insulators on GaN and silicon carbide", "design": {"channel": "GaN", "host": "Si", "guest": "Zr", "share": 0.4, "nitrogen": 0.2}, "what": "one periodic stack of amorphous Si₀.₆Zr₀.₄O₁.₄₅N₀.₃₆ and GaN(0001), with two interfaces", "formula": "Ga120Zr16H18N136O65Si24", "method": "Quenched from the melt with the learned potential PET-MAD, and partly relaxed in r²SCAN with the channel's inner planes held. The barriers use this stack's line-up, HSE06 edges for the channel, and dielectric-dependent PBE0 edges for the vibrating glass. The channel is two mirrored halves, whose backs are capped with hydrogen and face each other across a gap.", "check_against_measurements": {"summary": "Barriers for holes were compared with 18 photoemission values from three groups, mostly of simple oxides on GaN. A change of insulator within one group's values was 0.63 eV off, against 1.03 eV for predicting no change, but among the metal oxides alone it was hardly better than predicting no change. Barriers for electrons failed the same check (1.6 eV off, no better than no change), and oxynitrides, the interface's own dipole and the other properties are unchecked.", "properties": {"barrier for holes": {"bar": "missed, with an error in a change of 0.63 eV, where 0.5 was allowed and predicting no change gives 1.03", "least_change_taken_as_resolved": "0.65 eV"}}, "failed": {"barrier for electrons": "an error in a change of 1.63 eV, against a bar of 0.50 and 1.60 for predicting no change"}}, "known_limit": "Against 12 measured cases on GaN and SiC, ten of this method's conduction edges were within about 0.8 eV, as often high as low. MgO's was about 3 eV too low, and that of an oxide of Al and Ti 1.5 eV too high. So a change in the barrier for electrons between insulators was no better than predicting none.", "caveats": ["By our own rule, a cell is partly crystallised if its cations' strongest Bragg peak is over half a perfect crystal's. Glassy ones have 0.15 to 0.4 of it, and some lie between.", "The hybrid's gaps of these glasses can miss those of real films by about 2 eV either way. Silica's is 9.9 eV against a measured 8.9 (Afanas'ev and Stesmans, 2000), and MgO's barriers on GaN are 2.3 eV for holes and 0.1 for electrons, against a measured 1.2 and 2.8 (Supardan and colleagues, 2019)."], "against_photoemission": "This very pair wasn't compared. In the check's SiO₂ on GaN, the barrier for holes is within 0.1 eV of the median of 2 series of measurements (whose values span 1.2 eV). Nitrogen moves the valence edge, and this design may miss by another amount.", "quench_ps": 13.8, "partly_crystallised": false, "strongest_bragg_peak_of_the_cations": 0.207, "barriers_ev": {"electrons": 1.441, "holes": 1.296}, "r2scan_gap_at_one_k_point_ev": 0.113, "largest_force_left_ev_angstrom": 0.136, "structure_from_learned_potential": {"lattice_angstrom": [[9.567, 5.524, 0.0], [-9.567, 5.524, 0.0], [0.0, 0.0, 45.936]], "sites_fractional": [["Ga", 0.9978, 0.4948, 0.6127], ["Ga", 0.1657, 0.8351, 0.6106], ["Ga", 0.9974, 0.0004, 0.6123], ["Ga", 0.1674, 0.3338, 0.6059], ["Ga", 0.333, 0.6704, 0.6125], ["Ga", 0.3323, 0.1661, 0.6053], ["Ga", 0.4934, 0.4927, 0.6116], ["Ga", 0.6585, 0.828, 0.6098], ["Ga", 0.4955, 0.0045, 0.6123], ["Ga", 0.6637, 0.3334, 0.6105], ["Ga", 0.8314, 0.6633, 0.6036], ["Ga", 0.8277, 0.1597, 0.6086], ["N", 0.1644, 0.6658, 0.5988], ["N", 0.3292, 0.9968, 0.5957], ["N", 0.1603, 0.1623, 0.5951], ["N", 0.3344, 0.5063, 0.5969], ["N", 0.4958, 0.8364, 0.5977], ["N", 0.5, 0.3342, 0.5953], ["N", 0.6614, 0.6605, 0.5979], ["N", 0.8289, 0.9917, 0.597], ["N", 0.664, 0.1667, 0.5973], ["N", 0.8352, 0.4983, 0.5967], ["N", 0.9979, 0.8338, 0.5976], ["N", 0.996, 0.3297, 0.5966], ["Ga", 0.1666, 0.6662, 0.5549], ["Ga", 0.3334, 0.9989, 0.5534], ["Ga", 0.165, 0.1654, 0.5529], ["Ga", 0.3344, 0.5021, 0.5539], ["Ga", 0.4987, 0.8341, 0.5545], ["Ga", 0.5009, 0.3344, 0.5533], ["Ga", 0.6644, 0.6657, 0.5535], ["Ga", 0.8334, 0.9989, 0.554], ["Ga", 0.6656, 0.1663, 0.5542], ["Ga", 0.834, 0.498, 0.5535], ["Ga", 0.0017, 0.8354, 0.5536], ["Ga", 0.999, 0.3332, 0.5537], ["N", 0.0, 0.5, 0.5403], ["N", 0.1667, 0.8333, 0.5403], ["N", 0.0, 0.0, 0.5403], ["N", 0.1667, 0.3333, 0.5403], ["N", 0.3333, 0.6667, 0.5403], ["N", 0.3333, 0.1667, 0.5403], ["N", 0.5, 0.5, 0.5403], ["N", 0.6667, 0.8333, 0.5403], ["N", 0.5, 0.0, 0.5403], ["N", 0.6667, 0.3333, 0.5403], ["N", 0.8333, 0.6667, 0.5403], ["N", 0.8333, 0.1667, 0.5403], ["Ga", 0.0, 0.5, 0.4977], ["Ga", 0.1667, 0.8333, 0.4977], ["Ga", 0.0, 0.0, 0.4977], ["Ga", 0.1667, 0.3333, 0.4977], ["Ga", 0.3333, 0.6667, 0.4977], ["Ga", 0.3333, 0.1667, 0.4977], ["Ga", 0.5, 0.5, 0.4977], ["Ga", 0.6667, 0.8333, 0.4977], ["Ga", 0.5, 0.0, 0.4977], ["Ga", 0.6667, 0.3333, 0.4977], ["Ga", 0.8333, 0.6667, 0.4977], ["Ga", 0.8333, 0.1667, 0.4977], ["N", 0.1667, 0.6667, 0.4838], ["N", 0.3333, 1.0, 0.4838], ["N", 0.1667, 0.1667, 0.4838], ["N", 0.3333, 0.5, 0.4838], ["N", 0.5, 0.8333, 0.4838], ["N", 0.5, 0.3333, 0.4838], ["N", 0.6667, 0.6667, 0.4838], ["N", 0.8333, 1.0, 0.4838], ["N", 0.6667, 0.1667, 0.4838], ["N", 0.8333, 0.5, 0.4838], ["N", 0.0, 0.8333, 0.4838], ["N", 1.0, 0.3333, 0.4838], ["Ga", 0.1667, 0.6667, 0.4412], ["Ga", 0.3333, 1.0, 0.4412], ["Ga", 0.1667, 0.1667, 0.4412], ["Ga", 0.3333, 0.5, 0.4412], ["Ga", 0.5, 0.8333, 0.4412], ["Ga", 0.5, 0.3333, 0.4412], ["Ga", 0.6667, 0.6667, 0.4412], ["Ga", 0.8333, 1.0, 0.4412], ["Ga", 0.6667, 0.1667, 0.4412], ["Ga", 0.8333, 0.5, 0.4412], ["Ga", 0.0, 0.8333, 0.4412], ["Ga", 1.0, 0.3333, 0.4412], ["N", 0.0, 0.5, 0.4272], ["N", 0.1667, 0.8333, 0.4272], ["N", 0.0, 0.0, 0.4272], ["N", 0.1667, 0.3333, 0.4272], ["N", 0.3333, 0.6667, 0.4272], ["N", 0.3333, 0.1667, 0.4272], ["N", 0.5, 0.5, 0.4272], ["N", 0.6667, 0.8333, 0.4272], ["N", 0.5, 0.0, 0.4272], ["N", 0.6667, 0.3333, 0.4272], ["N", 0.8333, 0.6667, 0.4272], ["N", 0.8333, 0.1667, 0.4272], ["Ga", 0.0, 0.5, 0.3846], ["Ga", 0.1667, 0.8333, 0.3846], ["Ga", 0.0, 0.0, 0.3846], ["Ga", 0.1667, 0.3333, 0.3846], ["Ga", 0.3333, 0.6667, 0.3846], ["Ga", 0.3333, 0.1667, 0.3846], ["Ga", 0.5, 0.5, 0.3846], ["Ga", 0.6667, 0.8333, 0.3846], ["Ga", 0.5, 0.0, 0.3846], ["Ga", 0.6667, 0.3333, 0.3846], ["Ga", 0.8333, 0.6667, 0.3846], ["Ga", 0.8333, 0.1667, 0.3846], ["N", 0.1667, 0.6667, 0.3707], ["N", 0.3333, 1.0, 0.3707], ["N", 0.1667, 0.1667, 0.3707], ["N", 0.3333, 0.5, 0.3707], ["N", 0.5, 0.8333, 0.3707], ["N", 0.5, 0.3333, 0.3707], ["N", 0.6667, 0.6667, 0.3707], ["N", 0.8333, 1.0, 0.3707], ["N", 0.6667, 0.1667, 0.3707], ["N", 0.8333, 0.5, 0.3707], ["N", 0.0, 0.8333, 0.3707], ["N", 1.0, 0.3333, 0.3707], ["H", 0.3333, 1.0, 0.3485], ["H", 0.1667, 0.1667, 0.3485], ["H", 0.3333, 0.5, 0.3485], ["H", 0.5, 0.8333, 0.3485], ["H", 0.6667, 0.6667, 0.3485], ["H", 0.6667, 0.1667, 0.3485], ["H", 0.8333, 0.5, 0.3485], ["H", 0.0, 0.8333, 0.3485], ["H", 1.0, 0.3333, 0.3485], ["Ga", 0.0081, 0.499, 0.9998], ["Ga", 0.1658, 0.838, 0.0034], ["Ga", 0.9999, 0.0018, 0.0009], ["Ga", 0.1738, 0.3321, 0.9993], ["Ga", 0.3387, 0.6711, 0.0034], ["Ga", 0.3401, 0.171, 0.9972], ["Ga", 0.5013, 0.5027, 0.001], ["Ga", 0.669, 0.8368, 0.0032], ["Ga", 0.4882, 0.9922, 0.9981], ["Ga", 0.6683, 0.3437, 0.9967], ["Ga", 0.8376, 0.6685, 0.001], ["Ga", 0.8274, 0.1621, 0.0013], ["N", 0.1699, 0.6706, 0.014], ["N", 0.3327, 0.0038, 0.0144], ["N", 0.1709, 0.1649, 0.0134], ["N", 0.3352, 0.5014, 0.0148], ["N", 0.5022, 0.8364, 0.016], ["N", 0.5009, 0.3378, 0.0136], ["N", 0.6684, 0.6671, 0.0144], ["N", 0.8344, 0.0006, 0.0159], ["N", 0.6597, 0.1681, 0.0111], ["N", 0.8402, 0.5, 0.013], ["N", 0.999, 0.835, 0.0154], ["N", 0.0014, 0.3277, 0.013], ["Ga", 0.1667, 0.667, 0.0571], ["Ga", 0.3343, 0.0017, 0.0566], ["Ga", 0.1681, 0.1663, 0.056], ["Ga", 0.3337, 0.4993, 0.0571], ["Ga", 0.5004, 0.8346, 0.0576], ["Ga", 0.4998, 0.3332, 0.0561], ["Ga", 0.6668, 0.6663, 0.057], ["Ga", 0.834, 0.0002, 0.0576], ["Ga", 0.6648, 0.167, 0.0551], ["Ga", 0.8337, 0.4991, 0.0559], ["Ga", 0.9994, 0.8337, 0.0574], ["Ga", 0.0005, 0.3321, 0.0561], ["N", 0.0, 0.5, 0.0705], ["N", 0.1667, 0.8333, 0.0705], ["N", 0.0, 0.0, 0.0705], ["N", 0.1667, 0.3333, 0.0705], ["N", 0.3333, 0.6667, 0.0705], ["N", 0.3333, 0.1667, 0.0705], ["N", 0.5, 0.5, 0.0705], ["N", 0.6667, 0.8333, 0.0705], ["N", 0.5, 0.0, 0.0705], ["N", 0.6667, 0.3333, 0.0705], ["N", 0.8333, 0.6667, 0.0705], ["N", 0.8333, 0.1667, 0.0705], ["Ga", 0.0, 0.5, 0.1131], ["Ga", 0.1667, 0.8333, 0.1131], ["Ga", 0.0, 0.0, 0.1131], ["Ga", 0.1667, 0.3333, 0.1131], ["Ga", 0.3333, 0.6667, 0.1131], ["Ga", 0.3333, 0.1667, 0.1131], ["Ga", 0.5, 0.5, 0.1131], ["Ga", 0.6667, 0.8333, 0.1131], ["Ga", 0.5, 0.0, 0.1131], ["Ga", 0.6667, 0.3333, 0.1131], ["Ga", 0.8333, 0.6667, 0.1131], ["Ga", 0.8333, 0.1667, 0.1131], ["N", 0.1667, 0.6667, 0.127], ["N", 0.3333, 1.0, 0.127], ["N", 0.1667, 0.1667, 0.127], ["N", 0.3333, 0.5, 0.127], ["N", 0.5, 0.8333, 0.127], ["N", 0.5, 0.3333, 0.127], ["N", 0.6667, 0.6667, 0.127], ["N", 0.8333, 1.0, 0.127], ["N", 0.6667, 0.1667, 0.127], ["N", 0.8333, 0.5, 0.127], ["N", 0.0, 0.8333, 0.127], ["N", 1.0, 0.3333, 0.127], ["Ga", 0.1667, 0.6667, 0.1696], ["Ga", 0.3333, 1.0, 0.1696], ["Ga", 0.1667, 0.1667, 0.1696], ["Ga", 0.3333, 0.5, 0.1696], ["Ga", 0.5, 0.8333, 0.1696], ["Ga", 0.5, 0.3333, 0.1696], ["Ga", 0.6667, 0.6667, 0.1696], ["Ga", 0.8333, 1.0, 0.1696], ["Ga", 0.6667, 0.1667, 0.1696], ["Ga", 0.8333, 0.5, 0.1696], ["Ga", 0.0, 0.8333, 0.1696], ["Ga", 1.0, 0.3333, 0.1696], ["N", 0.0, 0.5, 0.1836], ["N", 0.1667, 0.8333, 0.1836], ["N", 0.0, 0.0, 0.1836], ["N", 0.1667, 0.3333, 0.1836], ["N", 0.3333, 0.6667, 0.1836], ["N", 0.3333, 0.1667, 0.1836], ["N", 0.5, 0.5, 0.1836], ["N", 0.6667, 0.8333, 0.1836], ["N", 0.5, 0.0, 0.1836], ["N", 0.6667, 0.3333, 0.1836], ["N", 0.8333, 0.6667, 0.1836], ["N", 0.8333, 0.1667, 0.1836], ["Ga", 0.0, 0.5, 0.2262], ["Ga", 0.1667, 0.8333, 0.2262], ["Ga", 0.0, 0.0, 0.2262], ["Ga", 0.1667, 0.3333, 0.2262], ["Ga", 0.3333, 0.6667, 0.2262], ["Ga", 0.3333, 0.1667, 0.2262], ["Ga", 0.5, 0.5, 0.2262], ["Ga", 0.6667, 0.8333, 0.2262], ["Ga", 0.5, 0.0, 0.2262], ["Ga", 0.6667, 0.3333, 0.2262], ["Ga", 0.8333, 0.6667, 0.2262], ["Ga", 0.8333, 0.1667, 0.2262], ["N", 0.1667, 0.6667, 0.2401], ["N", 0.3333, 1.0, 0.2401], ["N", 0.1667, 0.1667, 0.2401], ["N", 0.3333, 0.5, 0.2401], ["N", 0.5, 0.8333, 0.2401], ["N", 0.5, 0.3333, 0.2401], ["N", 0.6667, 0.6667, 0.2401], ["N", 0.8333, 1.0, 0.2401], ["N", 0.6667, 0.1667, 0.2401], ["N", 0.8333, 0.5, 0.2401], ["N", 0.0, 0.8333, 0.2401], ["N", 1.0, 0.3333, 0.2401], ["H", 0.3333, 1.0, 0.2623], ["H", 0.1667, 0.1667, 0.2623], ["H", 0.3333, 0.5, 0.2623], ["H", 0.5, 0.8333, 0.2623], ["H", 0.6667, 0.6667, 0.2623], ["H", 0.6667, 0.1667, 0.2623], ["H", 0.8333, 0.5, 0.2623], ["H", 0.0, 0.8333, 0.2623], ["H", 1.0, 0.3333, 0.2623], ["Si", 0.4441, 0.4489, 0.7789], ["Zr", 0.2829, 0.9959, 0.7475], ["O", 0.7121, 0.1033, 0.7855], ["N", 0.0165, 0.2382, 0.7624], ["O", 0.2963, 0.3606, 0.7636], ["O", 0.5483, 0.5671, 0.9561], ["O", 0.7484, 0.9687, 0.855], ["O", 0.141, 0.663, 0.717], ["O", 0.6294, 0.8281, 0.9631], ["O", 0.7428, 0.5813, 0.806], ["N", 0.6503, 0.3965, 0.9574], ["Si", 0.2819, 0.867, 0.9415], ["O", 0.4583, 0.0795, 0.7711], ["Zr", 0.1602, 0.1871, 0.8482], ["N", 0.9204, 0.642, 0.691], ["O", 0.7927, 0.0916, 0.9631], ["Zr", 0.7223, 0.9588, 0.8105], ["O", 0.8384, 0.1402, 0.6487], ["O", 0.8782, 0.3444, 0.7379], ["O", 0.254, 0.335, 0.9632], ["O", 0.9861, 0.2174, 0.8707], ["O", 0.5111, 0.7487, 0.915], ["Si", 0.4598, 0.7175, 0.795], ["O", 0.5322, 0.3806, 0.6987], ["O", 0.6195, 0.1677, 0.9349], ["Zr", 0.5484, 0.4472, 0.8798], ["O", 0.4917, 0.3558, 0.797], ["Si", 0.6976, 0.5565, 0.9443], ["Zr", 0.7849, 0.9818, 0.6796], ["N", 0.6268, 0.381, 0.8486], ["Zr", 0.8965, 0.3257, 0.7842], ["Zr", 0.0129, 0.3053, 0.6694], ["Si", 0.877, 0.0414, 0.8793], ["O", 0.0028, 0.0105, 0.8707], ["O", 0.0949, 0.3939, 0.7078], ["Zr", 0.7555, 0.718, 0.7781], ["O", 0.3638, 0.0141, 0.7038], ["O", 0.0174, 0.8523, 0.9134], ["Si", 0.1823, 0.3119, 0.9315], ["Zr", 0.1838, 0.0294, 0.8987], ["N", 0.5693, 0.928, 0.69], ["N", 0.4279, 0.9126, 0.9604], ["O", 0.3529, 0.3664, 0.8522], ["O", 0.1409, 0.1891, 0.8067], ["O", 0.2983, 0.7236, 0.8695], ["O", 0.6071, 0.8021, 0.7772], ["Si", 0.9043, 0.0687, 0.9427], ["O", 0.0171, 0.2313, 0.9373], ["O", 0.8531, 0.8998, 0.7999], ["N", 0.8642, 0.7018, 0.7442], ["O", 0.2132, 0.225, 0.907], ["Zr", 0.5022, 0.8084, 0.8723], ["N", 0.9783, 0.9822, 0.9595], ["Si", 0.9194, 0.7801, 0.7108], ["O", 0.1821, 0.3249, 0.6472], ["Zr", 0.9455, 0.5588, 0.7323], ["Zr", 0.5788, 0.1848, 0.8695], ["O", 0.6312, 0.2083, 0.6928], ["O", 0.5476, 0.9906, 0.889], ["O", 0.0299, 0.5463, 0.7758], ["Zr", 0.6175, 0.5784, 0.7113], ["O", 0.004, 0.9981, 0.6539], ["O", 0.0784, 0.9116, 0.7109], ["O", 0.6281, 0.802, 0.6499], ["Si", 0.2021, 0.5707, 0.9416], ["O", 0.1414, 0.8524, 0.9616], ["O", 0.4497, 0.4571, 0.651], ["N", 0.8986, 0.1391, 0.7049], ["O", 0.1621, 0.8454, 0.6522], ["N", 0.8074, 0.0021, 0.9122], ["N", 0.7837, 0.5207, 0.6992], ["N", 0.5002, 0.2717, 0.9022], ["O", 0.7811, 0.2636, 0.8747], ["O", 0.2443, 0.2244, 0.6907], ["O", 0.1766, 0.8232, 0.7715], ["O", 0.3439, 0.7022, 0.6558], ["Si", 0.6564, 0.362, 0.6829], ["O", 0.5641, 0.5513, 0.7551], ["Si", 0.5315, 0.2495, 0.9382], ["O", 0.3066, 0.9656, 0.9139], ["O", 0.0726, 0.4955, 0.9629], ["Si", 0.1522, 0.214, 0.7714], ["Si", 0.1673, 0.6897, 0.7879], ["O", 0.1444, 0.68, 0.8231], ["Si", 0.6481, 0.4129, 0.8124], ["N", 0.4455, 0.5624, 0.8045], ["Si", 0.5106, 0.0451, 0.6846], ["Si", 0.9309, 0.3263, 0.8601], ["Si", 0.1733, 0.6048, 0.8505], ["Si", 0.4972, 0.7655, 0.6733], ["O", 0.3527, 0.6309, 0.9617], ["N", 0.8459, 0.6849, 0.9597], ["O", 0.4987, 0.6515, 0.6959], ["Zr", 0.1795, 0.0249, 0.6747], ["O", 0.318, 0.6991, 0.7815], ["O", 0.7918, 0.8017, 0.6989], ["O", 0.0321, 0.492, 0.8675], ["N", 0.7078, 0.3245, 0.7924], ["O", 0.2156, 0.7093, 0.9277], ["O", 0.2194, 0.4674, 0.9188], ["Zr", 0.1276, 0.6665, 0.6744], ["Si", 0.9825, 0.8366, 0.9474], ["Si", 0.59, 0.1489, 0.7939], ["O", 0.2326, 0.505, 0.8384], ["O", 0.6693, 0.3771, 0.6485], ["Si", 0.3169, 0.3133, 0.6614], ["O", 0.4709, 0.0357, 0.6504], ["N", 0.0139, 0.481, 0.6539], ["Zr", 0.614, 0.9908, 0.9333], ["O", 0.3204, 0.1799, 0.6452], ["O", 0.9333, 0.3062, 0.8253], ["O", 0.3919, 0.1671, 0.9588], ["O", 0.4997, 0.6159, 0.8628], ["O", 0.5116, 0.8176, 0.8244], ["Si", 0.3834, 0.5144, 0.8389], ["O", 0.6859, 0.574, 0.9097], ["Si", 0.5112, 0.6897, 0.9472], ["O", 0.5472, 0.0998, 0.8277], ["O", 0.1859, 0.0968, 0.7576], ["O", 0.2564, 0.0853, 0.8585], ["Si", 0.9771, 0.2716, 0.7288]]}, "structure_after_r2scan": {"lattice_angstrom": [[9.567, 5.524, 0.0], [-9.567, 5.524, 0.0], [0.0, 0.0, 45.936]], "sites_fractional": [["Ga", 0.9948, 0.4957, 0.6122], ["Ga", 0.1634, 0.8376, 0.6099], ["Ga", 0.996, 0.9958, 0.6114], ["Ga", 0.1671, 0.3338, 0.6064], ["Ga", 0.334, 0.6715, 0.6119], ["Ga", 0.3333, 0.1661, 0.6059], ["Ga", 0.4973, 0.4961, 0.6114], ["Ga", 0.6592, 0.8239, 0.6094], ["Ga", 0.4971, 0.0051, 0.6128], ["Ga", 0.668, 0.337, 0.6097], ["Ga", 0.8318, 0.6644, 0.6194], ["Ga", 0.8281, 0.1597, 0.609], ["N", 0.1657, 0.6677, 0.5988], ["N", 0.3325, 0.9987, 0.596], ["N", 0.1616, 0.1637, 0.5955], ["N", 0.3331, 0.5053, 0.5971], ["N", 0.4974, 0.8376, 0.5978], ["N", 0.4996, 0.3339, 0.5956], ["N", 0.6602, 0.6602, 0.5973], ["N", 0.8286, 0.9925, 0.5971], ["N", 0.6645, 0.1657, 0.5974], ["N", 0.8355, 0.4997, 0.5969], ["N", 0.9993, 0.8354, 0.5969], ["N", 0.9965, 0.3291, 0.5967], ["Ga", 0.1662, 0.6666, 0.5551], ["Ga", 0.3332, 0.9987, 0.5538], ["Ga", 0.1647, 0.1648, 0.5534], ["Ga", 0.3352, 0.5024, 0.5542], ["Ga", 0.4997, 0.8343, 0.5548], ["Ga", 0.5013, 0.3349, 0.5536], ["Ga", 0.6672, 0.6651, 0.5552], ["Ga", 0.8332, 0.9984, 0.5542], ["Ga", 0.6658, 0.1668, 0.5545], ["Ga", 0.8342, 0.5017, 0.5551], ["Ga", 0.9984, 0.8325, 0.555], ["Ga", 0.9987, 0.3336, 0.554], ["N", 0.0, 0.5, 0.5403], ["N", 0.1667, 0.8333, 0.5403], ["N", 0.0, 0.0, 0.5403], ["N", 0.1667, 0.3333, 0.5403], ["N", 0.3333, 0.6667, 0.5403], ["N", 0.3333, 0.1667, 0.5403], ["N", 0.5, 0.5, 0.5403], ["N", 0.6667, 0.8333, 0.5403], ["N", 0.5, 0.0, 0.5403], ["N", 0.6667, 0.3333, 0.5403], ["N", 0.8333, 0.6667, 0.5403], ["N", 0.8333, 0.1667, 0.5403], ["Ga", 0.0, 0.5, 0.4977], ["Ga", 0.1667, 0.8333, 0.4977], ["Ga", 0.0, 0.0, 0.4977], ["Ga", 0.1667, 0.3333, 0.4977], ["Ga", 0.3333, 0.6667, 0.4977], ["Ga", 0.3333, 0.1667, 0.4977], ["Ga", 0.5, 0.5, 0.4977], ["Ga", 0.6667, 0.8333, 0.4977], ["Ga", 0.5, 0.0, 0.4977], ["Ga", 0.6667, 0.3333, 0.4977], ["Ga", 0.8333, 0.6667, 0.4977], ["Ga", 0.8333, 0.1667, 0.4977], ["N", 0.1667, 0.6667, 0.4838], ["N", 0.3333, 1.0, 0.4838], ["N", 0.1667, 0.1667, 0.4838], ["N", 0.3333, 0.5, 0.4838], ["N", 0.5, 0.8333, 0.4838], ["N", 0.5, 0.3333, 0.4838], ["N", 0.6667, 0.6667, 0.4838], ["N", 0.8333, 1.0, 0.4838], ["N", 0.6667, 0.1667, 0.4838], ["N", 0.8333, 0.5, 0.4838], ["N", 0.0, 0.8333, 0.4838], ["N", 1.0, 0.3333, 0.4838], ["Ga", 0.1667, 0.6667, 0.4412], ["Ga", 0.3333, 1.0, 0.4412], ["Ga", 0.1667, 0.1667, 0.4412], ["Ga", 0.3333, 0.5, 0.4412], ["Ga", 0.5, 0.8333, 0.4412], ["Ga", 0.5, 0.3333, 0.4412], ["Ga", 0.6667, 0.6667, 0.4412], ["Ga", 0.8333, 1.0, 0.4412], ["Ga", 0.6667, 0.1667, 0.4412], ["Ga", 0.8333, 0.5, 0.4412], ["Ga", 0.0, 0.8333, 0.4412], ["Ga", 1.0, 0.3333, 0.4412], ["N", 0.0, 0.5, 0.4272], ["N", 0.1667, 0.8333, 0.4272], ["N", 0.0, 0.0, 0.4272], ["N", 0.1667, 0.3333, 0.4272], ["N", 0.3333, 0.6667, 0.4272], ["N", 0.3333, 0.1667, 0.4272], ["N", 0.5, 0.5, 0.4272], ["N", 0.6667, 0.8333, 0.4272], ["N", 0.5, 0.0, 0.4272], ["N", 0.6667, 0.3333, 0.4272], ["N", 0.8333, 0.6667, 0.4272], ["N", 0.8333, 0.1667, 0.4272], ["Ga", 0.0, 0.5, 0.3846], ["Ga", 0.1667, 0.8333, 0.3846], ["Ga", 0.0, 0.0, 0.3846], ["Ga", 0.1667, 0.3333, 0.3846], ["Ga", 0.3333, 0.6667, 0.3846], ["Ga", 0.3333, 0.1667, 0.3846], ["Ga", 0.5, 0.5, 0.3846], ["Ga", 0.6667, 0.8333, 0.3846], ["Ga", 0.5, 0.0, 0.3846], ["Ga", 0.6667, 0.3333, 0.3846], ["Ga", 0.8333, 0.6667, 0.3846], ["Ga", 0.8333, 0.1667, 0.3846], ["N", 0.1667, 0.6667, 0.3707], ["N", 0.3333, 1.0, 0.3707], ["N", 0.1667, 0.1667, 0.3707], ["N", 0.3333, 0.5, 0.3707], ["N", 0.5, 0.8333, 0.3707], ["N", 0.5, 0.3333, 0.3707], ["N", 0.6667, 0.6667, 0.3707], ["N", 0.8333, 1.0, 0.3707], ["N", 0.6667, 0.1667, 0.3707], ["N", 0.8333, 0.5, 0.3707], ["N", 0.0, 0.8333, 0.3707], ["N", 1.0, 0.3333, 0.3707], ["H", 0.3333, 1.0, 0.3485], ["H", 0.1667, 0.1667, 0.3485], ["H", 0.3333, 0.5, 0.3485], ["H", 0.5, 0.8333, 0.3485], ["H", 0.6667, 0.6667, 0.3485], ["H", 0.6667, 0.1667, 0.3485], ["H", 0.8333, 0.5, 0.3485], ["H", 0.0, 0.8333, 0.3485], ["H", 1.0, 0.3333, 0.3485], ["Ga", 0.0094, 0.4994, 0.9995], ["Ga", 0.1668, 0.8383, 0.003], ["Ga", 0.0011, 0.0022, 0.0006], ["Ga", 0.1755, 0.3327, 0.9992], ["Ga", 0.3396, 0.6717, 0.003], ["Ga", 0.3417, 0.1718, 0.9972], ["Ga", 0.5018, 0.5026, 0.0006], ["Ga", 0.6696, 0.8365, 0.003], ["Ga", 0.4882, 0.9918, 0.9978], ["Ga", 0.6697, 0.3445, 0.9966], ["Ga", 0.8388, 0.6693, 0.0008], ["Ga", 0.8282, 0.162, 0.0009], ["N", 0.1711, 0.6711, 0.0139], ["N", 0.3332, 0.0039, 0.0144], ["N", 0.1723, 0.1656, 0.0133], ["N", 0.3364, 0.5023, 0.0147], ["N", 0.503, 0.8364, 0.0158], ["N", 0.5023, 0.3384, 0.0136], ["N", 0.6692, 0.667, 0.0143], ["N", 0.8352, 0.0006, 0.0157], ["N", 0.6608, 0.1683, 0.0109], ["N", 0.8418, 0.5009, 0.0129], ["N", 0.0004, 0.8356, 0.0153], ["N", 0.0024, 0.3279, 0.0127], ["Ga", 0.1669, 0.6671, 0.0569], ["Ga", 0.3343, 0.0017, 0.0565], ["Ga", 0.1682, 0.1663, 0.0559], ["Ga", 0.3338, 0.4996, 0.057], ["Ga", 0.5005, 0.8346, 0.0575], ["Ga", 0.4999, 0.3334, 0.0561], ["Ga", 0.6667, 0.6663, 0.0569], ["Ga", 0.8341, 0.0002, 0.0574], ["Ga", 0.6647, 0.167, 0.055], ["Ga", 0.834, 0.4992, 0.0559], ["Ga", 0.9996, 0.8339, 0.0573], ["Ga", 0.0006, 0.3321, 0.056], ["N", 0.0, 0.5, 0.0705], ["N", 0.1667, 0.8333, 0.0705], ["N", 0.0, 0.0, 0.0705], ["N", 0.1667, 0.3333, 0.0705], ["N", 0.3333, 0.6667, 0.0705], ["N", 0.3333, 0.1667, 0.0705], ["N", 0.5, 0.5, 0.0705], ["N", 0.6667, 0.8333, 0.0705], ["N", 0.5, 0.0, 0.0705], ["N", 0.6667, 0.3333, 0.0705], ["N", 0.8333, 0.6667, 0.0705], ["N", 0.8333, 0.1667, 0.0705], ["Ga", 0.0, 0.5, 0.1131], ["Ga", 0.1667, 0.8333, 0.1131], ["Ga", 0.0, 0.0, 0.1131], ["Ga", 0.1667, 0.3333, 0.1131], ["Ga", 0.3333, 0.6667, 0.1131], ["Ga", 0.3333, 0.1667, 0.1131], ["Ga", 0.5, 0.5, 0.1131], ["Ga", 0.6667, 0.8333, 0.1131], ["Ga", 0.5, 0.0, 0.1131], ["Ga", 0.6667, 0.3333, 0.1131], ["Ga", 0.8333, 0.6667, 0.1131], ["Ga", 0.8333, 0.1667, 0.1131], ["N", 0.1667, 0.6667, 0.127], ["N", 0.3333, 1.0, 0.127], ["N", 0.1667, 0.1667, 0.127], ["N", 0.3333, 0.5, 0.127], ["N", 0.5, 0.8333, 0.127], ["N", 0.5, 0.3333, 0.127], ["N", 0.6667, 0.6667, 0.127], ["N", 0.8333, 1.0, 0.127], ["N", 0.6667, 0.1667, 0.127], ["N", 0.8333, 0.5, 0.127], ["N", 0.0, 0.8333, 0.127], ["N", 1.0, 0.3333, 0.127], ["Ga", 0.1667, 0.6667, 0.1696], ["Ga", 0.3333, 1.0, 0.1696], ["Ga", 0.1667, 0.1667, 0.1696], ["Ga", 0.3333, 0.5, 0.1696], ["Ga", 0.5, 0.8333, 0.1696], ["Ga", 0.5, 0.3333, 0.1696], ["Ga", 0.6667, 0.6667, 0.1696], ["Ga", 0.8333, 1.0, 0.1696], ["Ga", 0.6667, 0.1667, 0.1696], ["Ga", 0.8333, 0.5, 0.1696], ["Ga", 0.0, 0.8333, 0.1696], ["Ga", 1.0, 0.3333, 0.1696], ["N", 0.0, 0.5, 0.1836], ["N", 0.1667, 0.8333, 0.1836], ["N", 0.0, 0.0, 0.1836], ["N", 0.1667, 0.3333, 0.1836], ["N", 0.3333, 0.6667, 0.1836], ["N", 0.3333, 0.1667, 0.1836], ["N", 0.5, 0.5, 0.1836], ["N", 0.6667, 0.8333, 0.1836], ["N", 0.5, 0.0, 0.1836], ["N", 0.6667, 0.3333, 0.1836], ["N", 0.8333, 0.6667, 0.1836], ["N", 0.8333, 0.1667, 0.1836], ["Ga", 0.0, 0.5, 0.2262], ["Ga", 0.1667, 0.8333, 0.2262], ["Ga", 0.0, 0.0, 0.2262], ["Ga", 0.1667, 0.3333, 0.2262], ["Ga", 0.3333, 0.6667, 0.2262], ["Ga", 0.3333, 0.1667, 0.2262], ["Ga", 0.5, 0.5, 0.2262], ["Ga", 0.6667, 0.8333, 0.2262], ["Ga", 0.5, 0.0, 0.2262], ["Ga", 0.6667, 0.3333, 0.2262], ["Ga", 0.8333, 0.6667, 0.2262], ["Ga", 0.8333, 0.1667, 0.2262], ["N", 0.1667, 0.6667, 0.2401], ["N", 0.3333, 1.0, 0.2401], ["N", 0.1667, 0.1667, 0.2401], ["N", 0.3333, 0.5, 0.2401], ["N", 0.5, 0.8333, 0.2401], ["N", 0.5, 0.3333, 0.2401], ["N", 0.6667, 0.6667, 0.2401], ["N", 0.8333, 1.0, 0.2401], ["N", 0.6667, 0.1667, 0.2401], ["N", 0.8333, 0.5, 0.2401], ["N", 0.0, 0.8333, 0.2401], ["N", 1.0, 0.3333, 0.2401], ["H", 0.3333, 1.0, 0.2623], ["H", 0.1667, 0.1667, 0.2623], ["H", 0.3333, 0.5, 0.2623], ["H", 0.5, 0.8333, 0.2623], ["H", 0.6667, 0.6667, 0.2623], ["H", 0.6667, 0.1667, 0.2623], ["H", 0.8333, 0.5, 0.2623], ["H", 0.0, 0.8333, 0.2623], ["H", 1.0, 0.3333, 0.2623], ["Si", 0.4524, 0.4479, 0.7777], ["Zr", 0.2919, 0.9946, 0.7478], ["O", 0.7186, 0.1004, 0.7879], ["N", 0.0194, 0.2341, 0.7627], ["O", 0.3029, 0.3603, 0.7627], ["O", 0.551, 0.5677, 0.9559], ["O", 0.7544, 0.9685, 0.8543], ["O", 0.1574, 0.6738, 0.7143], ["O", 0.6313, 0.8276, 0.9629], ["O", 0.7458, 0.5785, 0.8064], ["N", 0.6531, 0.3969, 0.9573], ["Si", 0.283, 0.8671, 0.941], ["O", 0.4664, 0.0758, 0.7722], ["Zr", 0.1658, 0.191, 0.848], ["N", 0.9238, 0.6328, 0.6916], ["O", 0.7949, 0.0918, 0.9627], ["Zr", 0.7341, 0.9511, 0.8091], ["O", 0.8428, 0.1416, 0.6494], ["O", 0.8594, 0.3209, 0.7409], ["O", 0.2565, 0.3357, 0.9632], ["O", 0.9903, 0.219, 0.8709], ["O", 0.5143, 0.7483, 0.9145], ["Si", 0.4691, 0.7165, 0.7939], ["O", 0.5322, 0.3699, 0.6975], ["O", 0.6201, 0.167, 0.9347], ["Zr", 0.5513, 0.4474, 0.8798], ["O", 0.4976, 0.3535, 0.7962], ["Si", 0.7005, 0.5568, 0.944], ["Zr", 0.792, 0.9765, 0.6794], ["N", 0.6281, 0.379, 0.8491], ["Zr", 0.9017, 0.3262, 0.7854], ["Zr", 0.0115, 0.3069, 0.67], ["Si", 0.8807, 0.0429, 0.8788], ["O", 0.0066, 0.0122, 0.8704], ["O", 0.0653, 0.4004, 0.7101], ["Zr", 0.7699, 0.7108, 0.7762], ["O", 0.3728, 0.0108, 0.7055], ["O", 0.0182, 0.8509, 0.9129], ["Si", 0.1849, 0.3123, 0.9315], ["Zr", 0.1843, 0.0291, 0.898], ["N", 0.5763, 0.9257, 0.6905], ["N", 0.4283, 0.9117, 0.9601], ["O", 0.3601, 0.3676, 0.8516], ["O", 0.1491, 0.1923, 0.8066], ["O", 0.3092, 0.7316, 0.8681], ["O", 0.6164, 0.799, 0.7761], ["Si", 0.9067, 0.0689, 0.9423], ["O", 0.0198, 0.2319, 0.9373], ["O", 0.8654, 0.8951, 0.7979], ["N", 0.8899, 0.6908, 0.7465], ["O", 0.2171, 0.226, 0.9072], ["Zr", 0.5122, 0.8116, 0.8708], ["N", 0.9812, 0.9827, 0.9592], ["Si", 0.9246, 0.7669, 0.7129], ["O", 0.181, 0.3249, 0.6478], ["Zr", 0.9617, 0.5424, 0.7294], ["Zr", 0.5863, 0.187, 0.8703], ["O", 0.6381, 0.2027, 0.6942], ["O", 0.5567, 0.9908, 0.8894], ["O", 0.0428, 0.5432, 0.7737], ["Zr", 0.6098, 0.5672, 0.7082], ["O", 0.9983, 0.9979, 0.6541], ["O", 0.0792, 0.9054, 0.711], ["O", 0.6308, 0.8023, 0.65], ["Si", 0.2051, 0.5721, 0.9412], ["O", 0.1429, 0.8519, 0.9612], ["O", 0.45, 0.4547, 0.6512], ["N", 0.9056, 0.1333, 0.7049], ["O", 0.1673, 0.8564, 0.6518], ["N", 0.8107, 0.0026, 0.9119], ["N", 0.7871, 0.5124, 0.6991], ["N", 0.5026, 0.2727, 0.9022], ["O", 0.7898, 0.2707, 0.8757], ["O", 0.242, 0.2267, 0.6913], ["O", 0.1868, 0.8237, 0.772], ["O", 0.3483, 0.7064, 0.6552], ["Si", 0.6603, 0.3529, 0.6827], ["O", 0.5731, 0.5475, 0.7535], ["Si", 0.533, 0.25, 0.9382], ["O", 0.3081, 0.9664, 0.9135], ["O", 0.076, 0.4986, 0.9626], ["Si", 0.1585, 0.2136, 0.771], ["Si", 0.1749, 0.6874, 0.7872], ["O", 0.1457, 0.6741, 0.8223], ["Si", 0.6514, 0.4106, 0.8127], ["N", 0.4522, 0.5602, 0.8035], ["Si", 0.516, 0.0412, 0.6856], ["Si", 0.9405, 0.3339, 0.8613], ["Si", 0.1816, 0.6078, 0.8503], ["Si", 0.4999, 0.7665, 0.6731], ["O", 0.3553, 0.6312, 0.9613], ["N", 0.8487, 0.6852, 0.9595], ["O", 0.4945, 0.647, 0.6951], ["Zr", 0.1689, 0.0234, 0.6751], ["O", 0.3266, 0.6983, 0.781], ["O", 0.7928, 0.7872, 0.7024], ["O", 0.0454, 0.4987, 0.8693], ["N", 0.7123, 0.3199, 0.7944], ["O", 0.2189, 0.7101, 0.9269], ["O", 0.2215, 0.4672, 0.9186], ["Zr", 0.1343, 0.6751, 0.6722], ["Si", 0.9846, 0.8367, 0.9469], ["Si", 0.5949, 0.1448, 0.7956], ["O", 0.2419, 0.5085, 0.8383], ["O", 0.6672, 0.3562, 0.6486], ["Si", 0.3162, 0.3118, 0.6617], ["O", 0.4751, 0.0317, 0.6515], ["N", 0.0232, 0.4835, 0.6532], ["Zr", 0.6159, 0.9907, 0.9331], ["O", 0.3163, 0.1763, 0.6459], ["O", 0.9489, 0.3229, 0.8265], ["O", 0.3941, 0.1676, 0.9589], ["O", 0.5071, 0.6186, 0.862], ["O", 0.5214, 0.816, 0.8236], ["Si", 0.3914, 0.5158, 0.8381], ["O", 0.6896, 0.5753, 0.9097], ["Si", 0.5139, 0.6901, 0.9466], ["O", 0.5476, 0.0981, 0.8294], ["O", 0.1926, 0.0964, 0.7575], ["O", 0.258, 0.0852, 0.8582], ["Si", 0.9645, 0.2594, 0.7301]]}, "definitions": "The barrier for holes is the channel's valence edge less the insulator's, and that for electrons is the insulator's conduction edge less the channel's. By our own rule, the glass's valence edge passes over one filled level for every 20 anions, which in oxides usually puts it 0.2 to 0.7 eV under the highest, and with nitrogen can put it further. Its conduction edge passes over up to as many empty levels that are spread over fewer than ten atoms.", "run_times": ["r²SCAN and HSE06 on the channel's crystal (4 atoms): 11 s on 16 vCPUs (Intel Xeon).", "melt, quench and vibrations of the glass with PET-MAD, 6 runs (113 atoms): 2,945 to 4,755 s each on 4 vCPUs (AMD EPYC).", "r²SCAN relaxation of the glass in the DFT code, 6 runs (113 atoms): 124 to 334 s each on 16 vCPUs (AMD EPYC, Intel Xeon).", "levels of the glass in the DFT code, once with HSE06 and twice with dielectric-dependent PBE0, 6 runs (113 atoms): 223 to 421 s each on 16 vCPUs (AMD EPYC, Intel Xeon).", "melt and quench of the insulator on the channel with PET-MAD, 10 runs (289 atoms): 1,328 to 1,519 s each on 16 vCPUs (AMD EPYC).", "r²SCAN relaxation of the stack in the DFT code, 10 runs (379 atoms): 303 to 977 s each on 16 vCPUs (AMD EPYC, Intel Xeon)."]}